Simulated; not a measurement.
{"formula": "CsBiF6", "space_group": "R-3", "property": "point defect", "of": {"defect": "Cl on F's site"}, "method": {"name": "r²SCAN supercell at one k-point, searched from several starting structures in PBEsol, corrected for its size, and set against HSE06's band edges", "program": "VASP 6.6.1, with our DFT code for the band edges and the permittivity, and pydefect 0.10.1 for the correction"}, "notes": ["Charges from +2 to −4 were calculated, in a supercell of 48 atoms whose images lie 9.6 Å apart. There, at one mean-value k-point, away from Γ, VASP relaxed 21 defect structures with PBEsol, and then, with r²SCAN, the best at each charge that the defect held. A relaxation stops, often at its first step in the second functional, once it is predicted to gain under 4 meV more in the first or 8 meV in the second, and that gain is counted. One that runs out of steps may have up to 50 meV left. The size correction (after Kumagai and Oba) uses a static permittivity of 5.0 to 5.3 by axis.", "Each charge's spin was chosen at a k-point that splits degenerate levels, and in PBEsol unless another came close there, so a higher one may be the true one. An electron that might trap itself beside it wasn't sought. Only the nearest neighbours are listed, so longer bonds may be left out.", "The remaining notes are on the crystal's structure and ground state.", "The gap of a halide in r²SCAN is typically 25 to 35% too narrow, by our tests."], "caution": "Some of these results are doubtful; see the notes after them.", "structure": {"cell": {"a": 7.975, "c": 8.173}, "sites": [["Cs", "3a", 0, 0, 0], ["Bi", "3b", 0, 0, 0.5], ["F", "18f", 0.0503, 0.2229, 0.6456]], "relaxed_in": "r²SCAN", "starting_structure": "a measured one from the Crystallography Open Database"}, "values": {"stable_charges": null, "transition_levels": null, "formation_energy_with_fermi_level_at_valence_band_top_eV": null, "formation_energy_with_fermi_level_in_mid_gap_eV": null}, "ground_state": {"method": "r²SCAN", "program": "our DFT code", "energy_above_hull_meV_per_atom": 0, "magnetic_order": "none"}, "notes_on_the_results": {"notes": ["The band edges are HSE06's, by our DFT code, 5.4 eV apart. Aligned by the mean electrostatic potential, HSE06's valence-band top lies 1.10 eV below r²SCAN's, and its conduction-band bottom 0.41 eV above r²SCAN's, whose gap is 3.89 eV with the supercell's settings. These values leave out spin–orbit coupling, which widens the ground state's gap by 0.02 eV. Unless it is said below, a deep level stays put while those edges move, so its depth changes by that edge's shift.", "The defect's levels aren't settled, since at a charge of +2 the whole cell rearranged. Started from the same rearrangement, the perfect supercell gains nothing that matters in PBEsol, so the rearrangement is the defect's own, and reaches too far for this cell.", "The study goes on without counting those runs of the defect, so none of the numbers below is settled. That leaves no calculated state at a charge of +2, though one there may be stable. It may lie far lower, so any formation energy below may be far too high, and any charge beyond those that were calculated is a guess. As the Fermi level rises through the gap, the defect's charge goes from +1 to 0, then −3. (+1/0) lies 1.81 eV above the valence-band top and 3.58 eV below the conduction-band bottom. (0/−3) isn't settled: at a charge of −1, its hole might trap itself in so polar a crystal, and no distortion that would trap it was calculated. The charge of 0 may not be stable at all, since the state at a charge of −1 may lie lower.", "At a charge of 0, it has 1 Bi at 2.40 Å and 1 Cs at 3.35 Å, where F had 1 Bi at 2.01 Å and 1 Cs at 3.11 Å, and lies 0.3 Å off the site. At a charge of +1, with one unpaired electron and 67% of the atoms' spin on one Cl, it has 2 F at 2.34 to 2.66 Å and 1 Bi at 2.60 Å, where F had 1 Bi at 2.01 Å, and lies 0.5 Å off the site, and one F atom has moved 0.7 Å towards the defect's site. At a charge of −3, with three unpaired electrons, it has 1 Bi at 2.46 Å and 2 Cs at 3.33 to 3.39 Å, where F had 1 Bi at 2.01 Å and 2 Cs at 3.11 to 3.32 Å, and lies 0.4 Å off the site.", "Formation energy, not settled: 1.79 eV with the Fermi level in mid-gap (−0.02 eV at the valence-band top and 1.05 eV at the conduction-band bottom), under the conditions of growth that favour the defect most, with chemical potentials, counted from the elements at 0 K, of −1.20 eV for Cl and −1.32 eV for F, in equilibrium with Cl₂ gas at 1000 K and 1 bar, solid Cs₃BiF₈ from Alexandria and solid CsBi₃F₁₀ from Alexandria. Where the energy is below zero, the defect would form until it had moved the Fermi level.", "At a charge of +1 the defect can capture an electron from the conduction-band bottom, which frees 3.58 eV. Its luminescence isn't settled, since its levels aren't, so these numbers are only for information. The atoms then move, by 9.4 amu^½ Å in mass-weighted distance, and give 1.88 eV to phonons, so the emission peaks at 1.70 eV. Of that relaxation, 0.46 eV is the correction for the cell's size, mostly for the ions' polarisation beyond it. The motion and its forces are only those within the cell. By the forces that set off that motion, the phonons' mean energy is 35 meV, and so the Huang–Rhys factor is 54. That makes the band 0.60 eV wide at half its height in the cold, and 0.79 eV at 300 K. The two states' parabolas cross 0.39 eV up, which is the classical barrier to capture without light. Any error in HSE06's gap passes into these energies.", "At a charge of +2 at least one starting structure didn't settle, or rearranged the whole cell, and is left out.", "These further numbers aren't settled. A state at a charge of +2 isn't counted, since the whole cell rearranged. If it is counted, then by r²SCAN's own states, at +2, +1, 0, −2, −3 and −4, (+2/+1) lies 1.29 eV above the valence-band top, and (0/−3) lies 0.25 eV below the conduction-band bottom. With a calculated band mass of 12 free-electron masses, a hydrogen-like model would bind the hole at a charge of −1 by roughly 25 eV, though it doesn't hold for so tight an orbit."], "on_the_method": {"known_error": "This sort of defect wasn't checked systematically, but donors' levels deeper than 0.1 eV were 0.4 eV from measured ones on average, and anion vacancies' 0.6 eV; formation energies were 0.5 eV off for Schottky and Frenkel pairs, nearly all in halides, and a like calculation of neutral oxygen vacancies was 0.8 eV off."}}, "run_times": {"this_property": ["Our DFT code, r²SCAN single point (8 atoms, 81 k-points): 3 s on 4 vCPUs (AMD EPYC 9R45).", "Our DFT code, HSE06 single point with band energies (8 atoms, 54 k-points, bands at 1 k-point): 17 s on 16 vCPUs (Intel Xeon).", "Our DFT code, r²SCAN single point with band energies (8 atoms, 128 k-points, bands at 4 k-points): 7 s on 4 vCPUs (Intel Xeon).", "Our DFT code, r²SCAN DFPT Γ-point phonons, permittivity and Born charges with their ground state (8 atoms, 81 k-points, further k-points of its own for the field's response): 14 s on 16 vCPUs (AMD EPYC).", "pydefect, finite-size charge corrections, 24 runs: 2 to 3 s each on 4 vCPUs, summing to 54 s.", "Its runs, timed or not, include those on the perfect crystal, and any on an element, but not those behind its hull of competing phases."]}}